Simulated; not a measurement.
{"formula": "Na2UHf2Te6", "space_group": "C2/m", "property": "magnetic ground state among collinear orders", "method": {"name": "r²SCAN+rVV10", "program": "dft", "known_error": "On compounds of Ce, Yb and the actinides in our tests, it told rightly whether a magnet has a net moment or is an antiferromagnet in 29 of 41, and gave moments to 30 of 43 that have no magnetic order. Its competing phases and elements may have used any of our builds. Put on one zero, their energies agreed within 0.13 meV per atom in nine of ten, but about one magnetic run in fifty ended in another state."}, "notes": ["The moments are spins alone, and a site's is that within a sphere whose radius is about 0.4 of its atom's shortest bond.", "The values with spin–orbit coupling rest on a further run, with no atom moved and the spins started along c. All the others leave it out. A small change in an actinide's spin doesn't show that the coupling matters little.", "The polarisation is averaged over about 0.1 eV.", "A partly filled 5f shell has several states in r²SCAN, and a calculation can end in one that is up to 0.1 eV per atom above the lowest, with another gap and another ranking of the magnetic orders. In our tests, r²SCAN's volumes for metals with moments on uranium ran from 4% too small to 7% too large.", "The moments on uranium are the spins alone, without the orbital moment, which opposes the spin and is usually as large or larger. The real moments on uranium, and their order, may be quite different, and in many such metals they vanish.", "r²SCAN+rVV10 can give a metal moments that are too large, or that the real one lacks, and can choose the wrong order."], "caution": "Some of these results are doubtful; see the notes after them.", "values": {"magnetic_order": "ferromagnetic", "kind_of_order_is_decided_in_this_method": false, "net_moment_μB_per_formula_unit": 3.56, "magnetisation_T": 0.12, "site_moments_μB": {"U": 2.62, "Hf": 0.19}, "spin_polarisation_at_fermi_level_percent": 5, "with_spin_orbit": {"sizes_of_spin_moments_μB": {"U": 2.44}, "net_spin_moment_μB_per_formula_unit": 3.09}, "without_it_on_the_same_k_points": {"sizes_of_spin_moments_μB": {"U": 2.6}, "net_spin_moment_μB_per_formula_unit": 3.2}, "list_of_orders": [{"order": "spins opposed in none of the U–U pairs at 7.20 Å, none at 7.24 Å and all at 7.88 Å", "energy_meV_per_magnetic_atom": -5.0}, {"order": "parallel spins", "energy_meV_per_magnetic_atom": 0}, {"order": "spins opposed in none of the U–U pairs at 7.20 Å, all at 7.24 Å and all at 7.88 Å", "energy_meV_per_magnetic_atom": 3.0}, {"order": "spins opposed in all of the U–U pairs at 7.20 Å, half at 7.24 Å and none at 7.88 Å", "energy_meV_per_magnetic_atom": 4.4}]}, "structure": {"cell": {"a": 7.199, "b": 12.556, "c": 7.883, "beta": 107}, "sites": [["Na", "4g", 0, 0.1566, 0], ["U", "2c", 0, 0, 0.5], ["Hf", "4h", 0, 0.3323, 0.5], ["Te", "4i", 0.2862, 0, 0.2684], ["Te", "8j", 0.2523, 0.1763, 0.7322]], "relaxed_in": "r²SCAN+rVV10", "starting_structure": "a calculated one from the Alexandria database"}, "ground_state": {"method": "r²SCAN+rVV10", "program": "dft", "energy_above_hull_meV_per_atom": 34}, "notes_on_the_results": {"notes": ["By their coarse meshes of k-points, the list's energies can be several meV off.", "The magnetic order is undecided, since the lowest states are too close to rank with confidence. One of them has opposed spins and no net moment, and the values are for another.", "This is the lowest state found from seven collinear starts. The list's distances and energies, per U, are from rougher runs with fewer k-points, on the structure relaxed from parallel spins. With the full k-points, and relaxed only where that promised a gain, the best other state lies 0.6 meV per U higher. The list leaves out further states, from +5.7 up.", "It isn't a half-metal: the minority spin has a gap of 0.92 eV, but the Fermi level lies 0.23 eV above it. DFT can miss strong correlation in the 5f bands of uranium, so the real states at the Fermi level may be quite different."]}}